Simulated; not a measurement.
{"formula": "Ir3Zn5", "space_group": "Cmmm", "property": "orbital make-up of the electronic states", "method": {"name": "r²SCAN, with Löwdin's projections of the states", "program": "our DFT code", "known_error": "In our tests on 61 crystals, our DFT code and VASP agreed within 0.05 eV on a centre and 1 point on a share nine times in ten, but another choice of orbitals often changes a share by 10 to 60% of itself, and typically moves a centre by 0.1 eV, or by 0.3 for an early metal's d and 0.7 for a metal's p."}, "notes": ["Our DFT code projects the states on free atoms' orbitals, made orthogonal by Löwdin's method, and our own script averages over energy, so counts and shares are approximate.", "A shell's centre is the mean energy of the middle 80% of its filled states, over all its element's atoms, and its marks are the means around their 10% and 90% points. Its count includes its share of the bonds, so a formally empty shell has one too.", "In our tests against measurement (in arXiv:1505.05245 and arXiv:2007.11150), r²SCAN put the d states of Zn and Cd 1.6 to 3.2 eV too high.", "Energies are from the Fermi level, and states are counted down to −12 eV, or −17 for Zn 3d. A shell may have gaps between its marks, so its centre is a mean and needn't be a level. Weight in a distant band can pull a mark far out, and the centre too.", "Densities of states are of both spins, and are converged to about 5%, except beside narrow peaks and in dips. Those at the Fermi level are averaged over about 0.1 eV, so beside a steep edge they take in its tail.", "The rest of the states lies in shells that aren't named, such as most elements' outer s, or in no orbital, as between the atoms. Most metals' empty p shells aren't projected on, so their neighbours' counts and shares take in part of that weight.", "These states are calculated without spin–orbit coupling, which would split Ir 5d."], "structure": {"cell": {"a": 7.227, "b": 7.559, "c": 4.002}, "sites": [["Ir", "2a", 0, 0, 0], ["Ir", "4j", 0, 0.2821, 0.5], ["Zn", "2b", 0.5, 0, 0], ["Zn", "4e", 0.25, 0.25, 0], ["Zn", "4h", 0.2223, 0, 0.5]], "relaxed_in": "r²SCAN", "starting_structure": "a calculated one from the Alexandria database"}, "values": {"filled_shells": {"Ir 5d": {"electrons_per_atom": 8.5, "centre_eV": -2.43, "lower_mark_eV": -5.5, "upper_mark_eV": -0.7}, "Zn 3d": {"electrons_per_atom": 10.0, "centre_eV": -7.29, "lower_mark_eV": -7.9, "upper_mark_eV": -6.4}}, "states_at_the_fermi_level_per_eV_per_atom": 0.35, "mean_states_per_eV_per_atom_in_ranges_from_the_fermi_level": {"−1.5 to 0 eV": 0.83, "−0.3 to 0 eV": 0.41, "0 to 0.3 eV": 0.3, "0 to 1.5 eV": 0.25}, "shares_at_the_fermi_level_percent": {"Ir 5d": 63, "Zn 3d": 2, "the rest": 35}, "states_at_the_fermi_level_per_eV_per_atom_of_its_element": {"Ir 5d": 0.59, "Zn 3d": 0.014}}, "ground_state": {"method": "r²SCAN", "program": "our DFT code", "energy_above_hull_meV_per_atom": 49, "magnetic_order": "none"}, "notes_on_the_results": {"notes": ["Within 1.5 eV of the Fermi level the density of states, per eV and atom and averaged over about 0.1 eV, is highest (1.33) at −0.95 eV. It stays above half of that from −1.43 to −0.48 eV. Within 1.5 eV of the Fermi level it is lowest (0.19) at +1.30 eV."]}, "run_times": {"this_property": ["Our DFT code, r²SCAN single point with density of states (8 atoms, 441 k-points, 2,704-point k-mesh for the density of states): 15 s on 16 vCPUs (AMD EPYC)."]}}